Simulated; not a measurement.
{"material": "amorphous SiO₂/largely crystalline HfO₂ with an oxide layer of 75% Ge and 25% Th", "family": "dipole layers between amorphous silica and largely crystalline hafnia", "design": {"dopant": "Ge", "codopant": "Th", "share": 25}, "added_cations_1e14_per_cm2": {"Ge": 5.44, "Th": 1.81}, "method": "Learned potentials made this structure. NEP89 quenched the two films, and PET-MAD relaxed them, and then, with every mass set to 25 u, melted the middle of the stack at 5000 K, held it at 3200 K for 4.5 ps, cooled it to 1400 K in 9 ps and then to 100 K, and relaxed it. r²SCAN at 500 eV (PAW, Γ point, dipole correction) then relaxed it for up to 12 steps, towards 0.12 eV/Å. Atoms tagged 0 stayed where the potentials put them, and those tagged 2 moved as one body. The undoped stacks' and crystalline oxides' values were calculated beforehand in the DFT code, with the same PAW files. A threshold shift is the vacuum step of a blank, which is the same stack with a layer of HfO₂, less this stack's.", "check_against_measurements": "This method missed its check: for six elements, differences between mean shifts were 0.32 V off, where 0.25 was allowed and predicting no change gives 0.44. That supports a large change's direction, and not its size. The other quantities are unchecked. No measured shift was compared for Ge. No measured shift was compared for Th.", "limits": "There is no silicon channel, gate metal or fixed charge, and the layer was put at the interface by hand. The potentials have no explicit long-range electrostatics. PET-MAD's energies favour large dipoles more than r²SCAN's do, so it probably exaggerates differences between layers. The slab's free faces can set its gap. The melt's height is fixed by an assumed volume for each oxide, which the added thickness mostly repeats.", "note": "This is one small glass. Its step scatters from glass to glass by 0.6 to 1.2 V, depending on the layer, so only the mean of many is a prediction. A state's shares are as the DFT code divides it among the atoms, and another division would give other shares.", "zero_of_the_shifts": "The blank only adds HfO₂ to HfO₂, which should shift nothing, yet its vacuum step lies 0.26 ± 0.05 V from that of the stack with no layer, for an unknown cause. So the zero of these shifts is unsure by about that much, and those from the blank were mostly more negative than the measured ones. This layer's mean shift is negative from the blank and positive from the stack with no layer, so the calculation doesn't show which way it moves a threshold.", "threshold_shift_of_all_cells_V": {"mean": -0.106, "standard_error": 0.07, "cells": 124, "mean_from_the_stack_with_no_layer": 0.166}, "r2SCAN": {"vacuum_step_hafnia_less_silica_eV": -1.041, "slab_gap_eV": 3.691, "highest_filled_state_shares": {"Si": 0.0, "O": 0.94, "Hf": 0.01, "Ge": 0.05, "Th": 0.0}, "lowest_empty_state_shares": {"Si": 0.02, "O": 0.56, "Hf": 0.09, "Ge": 0.31, "Th": 0.02}, "threshold_shift_V": -0.56, "largest_force_left_eV_per_angstrom": 0.104, "dopants": {"Ge": {"effective_coordination_number": 3.87, "oxygen_bond_angstrom": 1.751, "share_of_its_oxygens_on_Si": 0.1, "share_of_its_oxygens_on_Hf": 0.55}, "Th": {"effective_coordination_number": 4.11, "oxygen_bond_angstrom": 2.21, "share_of_its_oxygens_on_Si": 0.22, "share_of_its_oxygens_on_Hf": 0.33}}, "Si_O_Si_bridges": 46, "oxygens_on_one_Si": 4, "O_O_bonds": 0}, "structure_from_the_learned_potentials": {"cell_angstrom": [10.5, 10.5, 29.0], "elements": "Si Si Si Si O Si O O O O O O O O Si O Si O O O O Si Si O Si O Si Si O Si O Si O O Si O O Si Si O Si O O O Si O Si O O O O O O O O Si O O O Si O O O O O O Si O O O Si O O O O Hf Hf Hf O O Hf O Hf O Hf O O Hf O O Hf Hf O O Hf Hf O O Hf Hf O O O O Hf O O Hf O Hf O O Hf O O O O O O O Hf O O O O Hf Hf O O O O O Hf Hf O O O O O O O O Hf Hf Ge Ge O O O O Th O O O O Th O Ge O O O O O Ge O O Ge Ge", "tags": "101101010100101010011001100100000010100100011100110111110010110101011110122222222111122111122121111111221112212121212212111211212211122212122222111111111111111111111111", "positions_angstrom": [[5.718, 9.78, 12.443], [0.029, 0.477, 6.086], [4.322, 1.197, 10.776], [1.433, 1.087, 9.757], [0.359, 4.674, 5.447], [9.473, 2.596, 10.859], [9.82, 3.483, 7.469], [8.949, 1.259, 11.604], [0.684, 6.24, 7.657], [7.032, 10.0, 11.608], [0.181, 1.954, 5.435], [3.672, 9.9, 7.739], [10.112, 7.56, 9.853], [10.15, 7.222, 5.458], [4.434, 3.938, 9.385], [7.643, 7.976, 5.536], [10.296, 6.185, 9.004], [6.54, 6.491, 7.334], [8.519, 3.264, 5.166], [4.99, 0.144, 9.718], [2.804, 9.089, 13.154], [5.299, 6.483, 8.346], [2.772, 0.63, 7.137], [4.455, 4.98, 12.264], [8.532, 10.238, 11.21], [7.267, 3.893, 7.389], [9.726, 9.904, 8.607], [3.048, 5.245, 11.582], [4.418, 3.445, 7.838], [9.18, 8.419, 5.963], [9.658, 9.838, 5.287], [4.358, 3.107, 6.267], [4.987, 6.878, 5.256], [2.139, 1.494, 8.365], [0.274, 5.02, 11.687], [1.559, 10.446, 6.295], [4.985, 8.404, 11.946], [0.732, 6.16, 6.027], [6.57, 6.749, 5.746], [5.13, 7.977, 8.988], [3.713, 6.039, 5.918], [9.44, 8.628, 7.582], [3.912, 6.239, 7.522], [4.882, 2.683, 10.343], [4.221, 9.32, 9.166], [2.777, 6.852, 11.615], [8.556, 4.02, 8.344], [9.779, 0.637, 7.531], [4.805, 0.63, 12.221], [10.246, 6.449, 12.248], [2.232, 6.563, 5.525], [0.393, 2.232, 10.2], [5.504, 5.247, 9.433], [7.905, 6.912, 11.217], [8.421, 3.16, 9.727], [9.38, 7.514, 11.341], [7.074, 5.351, 5.096], [8.817, 5.601, 8.667], [9.653, 3.834, 11.923], [9.993, 3.36, 5.858], [0.446, 5.148, 10.069], [2.685, 1.149, 10.8], [3.708, 4.437, 5.57], [0.604, 10.186, 9.499], [3.584, 1.677, 6.178], [1.715, 4.602, 12.292], [7.146, 3.866, 5.764], [3.114, 4.594, 10.053], [3.09, 9.0, 10.314], [8.496, 10.076, 9.598], [3.352, 8.338, 11.805], [5.812, 2.971, 5.534], [9.327, 6.223, 15.042], [0.736, 6.642, 23.852], [7.74, 6.642, 23.844], [4.239, 0.023, 22.374], [5.988, 2.688, 23.474], [7.739, 0.025, 22.376], [5.989, 4.158, 22.082], [9.491, 6.687, 21.889], [9.488, 2.687, 23.481], [5.937, 5.457, 18.417], [4.331, 9.299, 18.449], [4.228, 0.075, 20.18], [1.117, 8.831, 17.568], [5.99, 6.686, 21.889], [9.489, 4.158, 22.09], [4.454, 4.095, 18.616], [7.875, 5.493, 20.118], [4.211, 5.392, 20.298], [7.735, 9.098, 17.866], [7.739, 5.273, 22.371], [7.735, 3.835, 23.902], [0.748, 5.613, 20.27], [0.739, 5.275, 22.377], [7.804, 4.387, 18.316], [4.089, 2.536, 19.816], [4.21, 7.938, 19.979], [6.091, 3.473, 15.532], [2.47, 1.25, 19.688], [9.169, 3.123, 19.088], [5.917, 8.118, 18.144], [2.485, 1.439, 21.892], [2.488, 9.411, 22.09], [9.426, 1.377, 19.782], [0.673, 0.481, 20.246], [7.688, 0.492, 20.281], [0.737, 0.025, 22.377], [5.99, 1.435, 21.891], [6.068, 6.899, 19.771], [2.485, 6.689, 21.893], [9.448, 9.062, 11.865], [4.239, 5.274, 22.373], [1.809, 2.464, 18.311], [4.24, 6.64, 23.847], [1.034, 7.998, 19.521], [9.488, 9.41, 22.085], [4.24, 3.833, 23.9], [3.775, 5.958, 15.316], [5.99, 9.407, 22.085], [5.869, 1.358, 19.768], [9.464, 5.681, 17.915], [7.781, 2.791, 16.606], [0.738, 1.393, 23.852], [2.718, 1.121, 14.617], [9.692, 6.918, 19.644], [2.488, 2.687, 23.477], [9.686, 8.384, 17.947], [7.737, 9.084, 23.902], [0.736, 9.085, 23.903], [5.936, 0.124, 18.178], [2.814, 5.331, 18.124], [2.532, 6.64, 19.794], [2.487, 7.938, 23.478], [4.239, 9.082, 23.901], [0.739, 3.835, 23.904], [9.029, 0.427, 18.021], [7.739, 1.392, 23.851], [4.357, 9.74, 15.952], [4.238, 1.391, 23.846], [2.489, 4.16, 22.088], [9.488, 1.438, 21.895], [5.989, 7.936, 23.474], [9.488, 7.936, 23.475], [10.325, 5.712, 16.344], [2.876, 6.348, 16.638], [6.794, 6.648, 13.893], [7.587, 0.007, 16.045], [7.583, 8.007, 16.265], [10.306, 1.546, 15.858], [6.618, 5.353, 12.186], [4.336, 3.444, 16.7], [1.113, 6.888, 16.605], [3.018, 7.824, 17.706], [6.116, 9.55, 13.968], [1.896, 2.506, 16.121], [2.461, 10.296, 18.238], [5.908, 10.498, 15.389], [6.659, 3.847, 13.724], [7.179, 5.115, 16.318], [5.631, 1.635, 15.077], [6.359, 3.04, 18.875], [0.746, 4.334, 15.93], [7.619, 6.55, 15.382], [7.877, 8.017, 19.69], [1.56, 9.371, 15.708], [8.741, 1.337, 16.507], [2.882, 9.909, 14.737]]}, "structure_after_r2SCAN": {"cell_angstrom": [10.5, 10.5, 29.0], "elements": "Si Si Si Si O Si O O O O O O O O Si O Si O O O O Si Si O Si O Si Si O Si O Si O O Si O O Si Si O Si O O O Si O Si O O O O O O O O Si O O O Si O O O O O O Si O O O Si O O O O Hf Hf Hf O O Hf O Hf O Hf O O Hf O O Hf Hf O O Hf Hf O O Hf Hf O O O O Hf O O Hf O Hf O O Hf O O O O O O O Hf O O O O Hf Hf O O O O O Hf Hf O O O O O O O O Hf Hf Ge Ge O O O O Th O O O O Th O Ge O O O O O Ge O O Ge Ge", "tags": "101101010100101010011001100100000010100100011100110111110010110101011110122222222111122111122121111111221112212121212212111211212211122212122222111111111111111111111111", "positions_angstrom": [[5.675, 9.749, 12.434], [0.029, 0.477, 6.086], [4.305, 1.188, 10.775], [1.425, 1.078, 9.752], [0.359, 4.674, 5.447], [9.451, 2.58, 10.857], [9.82, 3.483, 7.469], [8.904, 1.256, 11.608], [0.684, 6.24, 7.657], [7.013, 9.966, 11.63], [0.181, 1.954, 5.435], [3.672, 9.9, 7.739], [10.103, 7.556, 9.861], [10.15, 7.222, 5.458], [4.423, 3.93, 9.381], [7.643, 7.976, 5.536], [10.295, 6.188, 9.004], [6.54, 6.491, 7.334], [8.519, 3.264, 5.166], [4.974, 0.132, 9.725], [2.747, 9.033, 13.122], [5.299, 6.483, 8.346], [2.772, 0.63, 7.137], [4.396, 4.91, 12.243], [8.506, 10.225, 11.22], [7.267, 3.893, 7.389], [9.726, 9.904, 8.607], [3.008, 5.21, 11.549], [4.418, 3.445, 7.838], [9.18, 8.419, 5.963], [9.658, 9.838, 5.287], [4.358, 3.107, 6.267], [4.987, 6.878, 5.256], [2.139, 1.494, 8.365], [0.244, 5.01, 11.68], [1.559, 10.446, 6.295], [4.944, 8.385, 11.898], [0.732, 6.16, 6.027], [6.57, 6.749, 5.746], [5.131, 7.978, 8.982], [3.713, 6.039, 5.918], [9.44, 8.628, 7.582], [3.912, 6.239, 7.522], [4.865, 2.672, 10.336], [4.208, 9.31, 9.165], [2.76, 6.816, 11.555], [8.556, 4.02, 8.344], [9.779, 0.637, 7.531], [4.785, 0.616, 12.217], [10.244, 6.442, 12.248], [2.232, 6.563, 5.525], [0.37, 2.208, 10.201], [5.487, 5.243, 9.435], [7.894, 6.896, 11.243], [8.413, 3.15, 9.717], [9.366, 7.504, 11.349], [7.074, 5.351, 5.096], [8.817, 5.601, 8.667], [9.631, 3.819, 11.916], [9.993, 3.36, 5.858], [0.429, 5.137, 10.065], [2.67, 1.141, 10.799], [3.708, 4.437, 5.57], [0.608, 10.173, 9.486], [3.584, 1.677, 6.178], [1.682, 4.575, 12.268], [7.146, 3.866, 5.764], [3.082, 4.567, 10.019], [3.056, 8.982, 10.284], [8.496, 10.082, 9.603], [3.313, 8.306, 11.772], [5.812, 2.971, 5.534], [9.142, 6.089, 15.032], [0.577, 6.542, 23.846], [7.581, 6.542, 23.839], [4.08, -0.077, 22.368], [5.83, 2.587, 23.469], [7.58, -0.075, 22.37], [5.83, 4.058, 22.076], [9.332, 6.586, 21.883], [9.329, 2.587, 23.475], [5.764, 5.353, 18.43], [4.18, 9.187, 18.439], [4.083, -0.034, 20.17], [0.961, 8.742, 17.548], [5.831, 6.586, 21.883], [9.33, 4.058, 22.085], [4.288, 3.987, 18.597], [7.7, 5.388, 20.125], [4.036, 5.268, 20.291], [7.591, 9.01, 17.897], [7.58, 5.173, 22.366], [7.576, 3.735, 23.896], [0.592, 5.51, 20.264], [0.58, 5.175, 22.371], [7.633, 4.291, 18.332], [3.936, 2.417, 19.789], [4.042, 7.826, 19.966], [5.964, 3.388, 15.513], [2.311, 1.137, 19.677], [8.965, 3.026, 19.143], [5.774, 8.019, 18.157], [2.326, 1.338, 21.886], [2.329, 9.311, 22.085], [9.271, 1.274, 19.782], [0.519, 0.371, 20.242], [7.533, 0.378, 20.269], [0.578, -0.075, 22.372], [5.832, 1.335, 21.886], [5.908, 6.794, 19.773], [2.326, 6.589, 21.888], [9.435, 9.055, 11.867], [4.08, 5.174, 22.367], [1.64, 2.36, 18.322], [4.082, 6.54, 23.842], [0.897, 7.889, 19.501], [9.329, 9.309, 22.08], [4.081, 3.732, 23.894], [3.574, 5.931, 15.257], [5.831, 9.307, 22.079], [5.714, 1.253, 19.749], [9.288, 5.584, 17.911], [7.673, 2.718, 16.581], [0.579, 1.292, 23.846], [2.58, 1.021, 14.611], [9.549, 6.83, 19.642], [2.33, 2.587, 23.472], [9.537, 8.312, 17.983], [7.578, 8.984, 23.896], [0.577, 8.985, 23.897], [5.777, 0.028, 18.157], [2.66, 5.236, 18.093], [2.375, 6.522, 19.78], [2.328, 7.837, 23.473], [4.08, 8.982, 23.896], [0.58, 3.735, 23.899], [8.88, 0.357, 18.015], [7.58, 1.292, 23.845], [4.234, 9.658, 15.94], [4.079, 1.29, 23.841], [2.33, 4.06, 22.083], [9.329, 1.338, 21.889], [5.83, 7.836, 23.469], [9.329, 7.836, 23.469], [10.149, 5.608, 16.342], [2.692, 6.259, 16.606], [6.629, 6.639, 13.916], [7.458, -0.082, 16.038], [7.471, 7.913, 16.304], [10.188, 1.418, 15.863], [6.544, 5.354, 12.213], [4.185, 3.364, 16.667], [0.924, 6.792, 16.626], [2.865, 7.73, 17.675], [6.003, 9.487, 13.964], [1.753, 2.416, 16.124], [2.313, 10.196, 18.219], [5.782, 10.423, 15.392], [6.592, 3.823, 13.74], [6.98, 5.047, 16.335], [5.521, 1.556, 15.037], [6.181, 2.924, 18.818], [0.587, 4.242, 15.928], [7.449, 6.472, 15.403], [7.722, 7.905, 19.701], [1.449, 9.231, 15.681], [8.606, 1.245, 16.487], [2.765, 9.813, 14.73]]}, "run_times": ["melt and quench of 2 cells with the learned potential PET-MAD, 64 runs (168 atoms): 2,076 to 5,942 s each on 4 vCPUs (AMD EPYC, Intel Xeon).", "r²SCAN relaxation, 127 runs (168 atoms): 163 to 1,431 s each on 16 vCPUs (AMD EPYC, Intel Xeon).", "HSE06 single point, 4 runs (168 atoms): 518 to 877 s each on 16 vCPUs (AMD EPYC, Intel Xeon)."]}